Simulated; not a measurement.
{"material": "amorphous SiO₂/largely crystalline HfO₂ with an oxide layer of 50% Ce and 50% Po", "family": "dipole layers between amorphous silica and largely crystalline hafnia", "design": {"dopant": "Ce", "codopant": "Po", "share": 50}, "added_cations_1e14_per_cm2": {"Ce": 3.63, "Po": 3.63}, "method": "Learned potentials made this structure. NEP89 quenched the two films, and PET-MAD relaxed them, and then, with every mass set to 25 u, melted the middle of the stack at 5000 K, held it at 3200 K for 4.5 ps, cooled it to 1400 K in 9 ps and then to 100 K, and relaxed it. r²SCAN at 500 eV (PAW, Γ point, dipole correction) then relaxed it for up to 12 steps, towards 0.12 eV/Å. Atoms tagged 0 stayed where the potentials put them, and those tagged 2 moved as one body. The undoped stacks' and crystalline oxides' values were calculated beforehand in the DFT code, with the same PAW files. A threshold shift is the vacuum step of a blank, which is the same stack with a layer of HfO₂, less this stack's.", "check_against_measurements": "This method missed its check: for six elements, differences between mean shifts were 0.32 V off, where 0.25 was allowed and predicting no change gives 0.44. That supports a large change's direction, and not its size. The other quantities are unchecked. No measured shift was compared for Ce. No measured shift was compared for Po.", "limits": "There is no silicon channel, gate metal or fixed charge, and the layer was put at the interface by hand. The potentials have no explicit long-range electrostatics. PET-MAD's energies favour large dipoles more than r²SCAN's do, so it probably exaggerates differences between layers. The slab's free faces can set its gap. The melt's height is fixed by an assumed volume for each oxide, which the added thickness mostly repeats.", "note": "This is one small glass. Its step scatters from glass to glass by 0.6 to 1.2 V, depending on the layer, so only the mean of many is a prediction. A state's shares are as the DFT code divides it among the atoms, and another division would give other shares.", "zero_of_the_shifts": "The blank only adds HfO₂ to HfO₂, which should shift nothing, yet its vacuum step lies 0.26 ± 0.05 V from that of the stack with no layer, for an unknown cause. So the zero of these shifts is unsure by about that much, and those from the blank were mostly more negative than the measured ones.", "threshold_shift_of_all_cells_V": {"mean": -0.741, "standard_error": 0.06, "cells": 122, "mean_from_the_stack_with_no_layer": -0.474}, "r2SCAN": {"vacuum_step_hafnia_less_silica_eV": -1.04, "slab_gap_eV": 1.576, "highest_filled_state_shares": {"O": 0.95, "Si": 0.0, "Hf": 0.04, "Po": 0.0, "Ce": 0.01}, "lowest_empty_state_shares": {"O": 0.04, "Si": 0.0, "Hf": 0.0, "Po": 0.0, "Ce": 0.96}, "threshold_shift_V": -0.605, "largest_force_left_eV_per_angstrom": 0.54, "dopants": {"Ce": {"effective_coordination_number": 5.55, "oxygen_bond_angstrom": 2.248, "share_of_its_oxygens_on_Si": 0.24, "share_of_its_oxygens_on_Hf": 0.71}, "Po": {"effective_coordination_number": 4.08, "oxygen_bond_angstrom": 2.115, "share_of_its_oxygens_on_Si": 0.53, "share_of_its_oxygens_on_Hf": 0.29}}, "Si_O_Si_bridges": 42, "oxygens_on_one_Si": 13, "O_O_bonds": 0}, "structure_from_the_learned_potentials": {"cell_angstrom": [10.5, 10.5, 29.0], "elements": "O Si Si O O Si Si O O Si O O Si O O O O O Si O O O O O O O O O Si O O Si O O O Si Si O O O Si O O O Si O O Si O O Si Si Si O Si O O O O Si O O Si Si Si O Si Si O O O O O O Hf O Hf Hf O O O O Hf Hf O Hf O O O O O O Hf Hf O O Hf Hf O O Hf O O Hf Hf O O O O Hf Hf O O Hf O O Hf O O O O O Hf O O Hf O Hf O Hf O O O O Hf O O O Hf O O O O Hf O O Po O Ce O O O Po O O Po O Ce Ce O Po O O Ce O O O O", "tags": "011101000001011010001111010101010000000011110111101000111001010111011001112211222121221112221211221122122221111211211122121212111222221211221121111111111111111111111111", "positions_angstrom": [[0.079, 10.281, 7.441], [0.172, 8.628, 16.674], [7.54, 5.713, 10.504], [1.007, 5.543, 12.458], [1.404, 2.57, 7.238], [7.171, 3.592, 8.778], [5.028, 10.358, 6.806], [2.867, 2.865, 5.127], [10.083, 4.404, 7.461], [9.795, 4.608, 5.85], [2.537, 8.238, 8.21], [8.511, 2.942, 9.392], [1.362, 2.436, 5.616], [8.878, 9.604, 11.409], [4.076, 2.751, 11.655], [9.0, 10.304, 5.282], [8.147, 7.192, 10.534], [5.268, 10.115, 8.385], [1.043, 3.939, 8.037], [8.203, 4.44, 5.498], [8.567, 9.212, 8.906], [6.097, 5.538, 11.213], [9.999, 0.981, 9.652], [8.569, 5.374, 14.074], [4.459, 1.349, 6.502], [0.838, 8.458, 15.094], [0.972, 0.906, 5.226], [6.429, 9.084, 10.457], [0.024, 10.211, 5.804], [1.296, 6.684, 10.021], [4.045, 9.175, 6.273], [5.575, 2.521, 11.123], [6.815, 3.069, 7.282], [0.403, 8.743, 5.283], [2.076, 5.134, 7.643], [9.358, 0.05, 8.494], [3.682, 5.298, 7.864], [0.218, 3.483, 5.089], [10.279, 6.094, 5.4], [7.656, 1.917, 5.163], [4.57, 5.853, 10.831], [10.475, 7.842, 12.086], [8.561, 4.852, 11.413], [0.701, 3.456, 9.566], [0.621, 7.326, 6.023], [4.043, 5.303, 9.42], [3.546, 5.385, 11.991], [5.309, 10.155, 10.023], [5.859, 1.018, 10.636], [2.228, 7.192, 5.812], [0.013, 9.42, 11.44], [4.264, 2.882, 5.973], [7.805, 0.562, 6.027], [8.265, 0.832, 7.573], [9.906, 2.546, 10.093], [5.909, 3.298, 9.735], [7.423, 5.204, 8.958], [6.435, 10.212, 6.023], [4.238, 3.925, 7.231], [3.917, 8.516, 11.878], [4.31, 6.599, 7.111], [0.582, 9.087, 9.898], [3.308, 7.849, 6.821], [1.252, 6.903, 11.64], [1.107, 7.89, 8.906], [4.589, 5.646, 17.976], [7.058, 3.302, 5.711], [7.977, 8.778, 10.346], [2.418, 7.929, 12.16], [5.545, 3.432, 5.094], [0.199, 7.421, 7.607], [9.939, 2.644, 11.706], [1.995, 1.774, 17.832], [6.934, 7.063, 19.642], [4.262, 3.656, 22.385], [0.38, 3.659, 23.86], [5.807, 8.933, 19.749], [5.747, 5.051, 16.233], [5.677, 5.411, 21.902], [3.147, 5.406, 22.097], [2.821, 0.155, 23.908], [9.826, 7.215, 20.351], [6.925, 1.906, 23.486], [0.367, 5.508, 19.773], [8.399, 5.407, 22.098], [6.926, 8.905, 23.486], [1.006, 2.394, 15.218], [1.767, 7.009, 19.52], [9.785, 3.727, 20.281], [8.071, 7.155, 23.909], [5.63, 3.659, 23.857], [5.674, 1.909, 21.9], [5.746, 1.865, 16.373], [1.676, 8.904, 23.487], [4.868, 6.01, 14.705], [9.429, 5.481, 18.348], [1.676, 5.405, 23.488], [4.263, 7.157, 22.387], [9.733, 8.688, 18.242], [7.016, 0.226, 19.902], [1.676, 1.906, 23.485], [0.38, 0.159, 23.859], [1.484, 4.121, 18.773], [9.513, 3.656, 22.385], [9.512, 7.158, 22.386], [0.379, 7.161, 23.862], [0.425, 1.91, 21.902], [4.281, 8.926, 18.4], [9.848, 0.074, 20.166], [8.016, 7.074, 17.857], [5.696, 5.354, 19.733], [3.148, 8.905, 22.098], [6.742, 7.013, 16.256], [3.028, 10.489, 17.853], [8.071, 0.155, 23.908], [7.472, 8.424, 14.024], [0.591, 8.8, 19.77], [1.601, 8.681, 17.61], [2.821, 7.153, 23.91], [3.148, 1.908, 22.096], [9.626, 2.097, 18.247], [8.398, 8.907, 22.097], [5.76, 8.592, 15.081], [2.822, 3.656, 23.911], [4.451, 7.087, 20.19], [9.512, 0.157, 22.384], [4.562, 0.177, 20.345], [5.644, 1.872, 19.769], [4.643, 1.238, 18.003], [4.261, 0.157, 22.385], [5.629, 0.161, 23.858], [0.427, 5.411, 21.903], [8.398, 1.908, 22.096], [5.629, 7.16, 23.861], [3.285, 7.176, 18.156], [0.426, 8.91, 21.901], [6.632, 2.854, 12.323], [10.221, 10.255, 16.394], [6.926, 5.405, 23.487], [5.676, 8.91, 21.903], [7.013, 2.104, 17.954], [4.499, 3.602, 20.212], [8.072, 3.655, 23.91], [8.396, 3.691, 18.687], [7.022, 5.077, 17.923], [4.349, 3.401, 16.411], [2.946, 6.74, 14.775], [9.525, 7.428, 16.317], [2.16, 3.599, 16.608], [5.961, 0.01, 15.618], [7.013, 3.633, 20.071], [7.111, 8.986, 18.041], [8.453, 3.554, 12.971], [3.958, 7.978, 16.115], [0.774, 10.437, 12.359], [2.36, 3.822, 12.495], [2.286, 5.993, 16.601], [0.875, 1.985, 19.63], [8.475, 0.165, 18.333], [4.611, 8.625, 13.345], [1.055, 0.326, 14.77], [3.969, 9.829, 10.907], [4.5, 7.436, 10.828], [9.15, 7.325, 14.1], [2.782, 0.174, 15.849], [6.734, 3.436, 15.548], [1.888, 10.406, 19.568], [2.614, 4.435, 14.398]]}, "structure_after_r2SCAN": {"cell_angstrom": [10.5, 10.5, 29.0], "elements": "O Si Si O O Si Si O O Si O O Si O O O O O Si O O O O O O O O O Si O O Si O O O Si Si O O O Si O O O Si O O Si O O Si Si Si O Si O O O O Si O O Si Si Si O Si Si O O O O O O Hf O Hf Hf O O O O Hf Hf O Hf O O O O O O Hf Hf O O Hf Hf O O Hf O O Hf Hf O O O O Hf Hf O O Hf O O Hf O O O O O Hf O O Hf O Hf O Hf O O O O Hf O O O Hf O O O O Hf O O Po O Ce O O O Po O O Po O Ce Ce O Po O O Ce O O O O", "tags": "011101000001011010001111010101010000000011110111101000111001010111011001112211222121221112221211221122122221111211211122121212111222221211221121111111111111111111111111", "positions_angstrom": [[0.079, 10.281, 7.441], [0.518, 7.882, 16.228], [7.56, 5.647, 10.631], [0.991, 5.564, 12.438], [1.404, 2.57, 7.238], [7.155, 3.54, 8.806], [5.028, 10.358, 6.806], [2.867, 2.865, 5.127], [10.083, 4.404, 7.461], [9.795, 4.608, 5.85], [2.537, 8.238, 8.21], [8.482, 2.894, 9.475], [1.362, 2.436, 5.616], [8.848, 9.583, 11.364], [3.929, 2.494, 11.438], [9.0, 10.304, 5.282], [8.247, 7.105, 10.541], [5.268, 10.115, 8.385], [1.043, 3.939, 8.037], [8.203, 4.44, 5.498], [8.573, 9.194, 8.889], [6.06, 5.595, 11.218], [10.019, 0.97, 9.644], [9.014, 4.432, 14.264], [4.459, 1.349, 6.502], [1.283, 7.584, 14.755], [0.972, 0.906, 5.226], [6.431, 8.928, 10.389], [0.024, 10.211, 5.804], [1.312, 6.667, 9.992], [4.045, 9.175, 6.273], [5.492, 2.408, 11.06], [6.815, 3.069, 7.282], [0.403, 8.743, 5.283], [2.076, 5.134, 7.643], [9.358, 0.05, 8.494], [3.682, 5.298, 7.864], [0.218, 3.483, 5.089], [10.279, 6.094, 5.4], [7.656, 1.917, 5.163], [4.548, 5.78, 10.756], [10.517, 7.859, 12.029], [8.43, 4.836, 11.74], [0.706, 3.455, 9.557], [0.621, 7.326, 6.023], [4.063, 5.137, 9.387], [3.513, 5.221, 11.863], [5.368, 10.082, 10.013], [5.972, 0.91, 10.671], [2.228, 7.192, 5.812], [-0.023, 9.408, 11.38], [4.264, 2.882, 5.973], [7.805, 0.562, 6.027], [8.265, 0.832, 7.573], [9.924, 2.527, 10.102], [5.854, 3.175, 9.677], [7.437, 5.125, 9.08], [6.435, 10.212, 6.023], [4.238, 3.925, 7.231], [3.994, 8.364, 11.744], [4.31, 6.599, 7.111], [0.573, 9.082, 9.856], [3.308, 7.849, 6.821], [1.289, 6.908, 11.604], [1.112, 7.877, 8.89], [4.894, 4.873, 17.484], [7.058, 3.302, 5.711], [7.999, 8.68, 10.314], [2.476, 7.9, 12.131], [5.545, 3.432, 5.094], [0.199, 7.421, 7.607], [10.041, 2.659, 11.69], [2.392, 1.058, 17.439], [7.257, 6.297, 19.158], [4.588, 2.881, 21.887], [0.706, 2.884, 23.361], [6.193, 8.193, 19.275], [6.015, 4.359, 15.751], [6.004, 4.636, 21.404], [3.474, 4.631, 21.599], [3.148, -0.62, 23.41], [10.126, 6.456, 19.839], [7.252, 1.13, 22.987], [0.675, 4.766, 19.292], [8.725, 4.631, 21.599], [7.253, 8.13, 22.988], [1.322, 1.587, 14.871], [2.076, 6.265, 19.078], [10.106, 2.97, 19.769], [8.397, 6.38, 23.411], [5.957, 2.884, 23.359], [6.001, 1.134, 21.402], [6.052, 1.128, 15.889], [2.003, 8.129, 22.989], [5.089, 5.284, 14.3], [9.775, 4.716, 17.816], [2.003, 4.63, 22.99], [4.59, 6.381, 21.888], [10.094, 7.929, 17.759], [7.361, -0.522, 19.379], [2.003, 1.13, 22.987], [0.707, -0.616, 23.361], [1.829, 3.405, 18.317], [9.84, 2.881, 21.887], [9.839, 6.383, 21.888], [0.706, 6.386, 23.363], [0.752, 1.135, 21.404], [4.661, 8.182, 17.975], [10.157, -0.686, 19.642], [8.338, 6.287, 17.39], [6.016, 4.567, 19.242], [3.475, 8.13, 21.599], [7.011, 6.271, 15.832], [3.42, 9.767, 17.501], [8.398, -0.62, 23.41], [7.657, 7.547, 13.564], [0.918, 8.057, 19.297], [1.95, 7.998, 17.21], [3.148, 6.378, 23.412], [3.474, 1.133, 21.598], [9.977, 1.344, 17.728], [8.724, 8.132, 21.599], [6.053, 7.883, 14.732], [3.149, 2.88, 23.413], [4.765, 6.282, 19.689], [9.838, -0.618, 21.886], [4.89, -0.57, 19.83], [6.011, 1.122, 19.288], [5.027, 0.533, 17.532], [4.588, -0.618, 21.886], [5.956, -0.615, 23.36], [0.754, 4.636, 21.405], [8.725, 1.132, 21.597], [5.956, 6.384, 23.363], [3.627, 6.442, 17.766], [0.753, 8.134, 21.403], [6.379, 2.937, 12.287], [10.584, 9.499, 15.888], [7.253, 4.63, 22.989], [6.003, 8.134, 21.404], [7.377, 1.374, 17.401], [4.839, 2.84, 19.704], [8.399, 2.88, 23.412], [8.731, 2.93, 18.164], [7.338, 4.312, 17.433], [4.656, 2.673, 15.888], [3.134, 6.123, 14.441], [9.759, 6.785, 15.818], [2.487, 2.912, 16.238], [6.409, -0.714, 15.206], [7.369, 2.859, 19.57], [7.471, 8.216, 17.553], [8.315, 3.024, 13.015], [4.276, 7.27, 15.749], [0.739, 10.453, 12.268], [2.245, 3.624, 12.098], [2.554, 5.3, 16.244], [1.17, 1.203, 19.175], [8.816, -0.588, 17.778], [4.823, 8.199, 13.103], [1.526, -0.364, 14.42], [4.041, 9.767, 10.921], [4.35, 7.343, 10.563], [9.369, 6.458, 13.668], [3.284, -0.472, 15.499], [7.042, 2.706, 14.956], [2.211, 9.675, 19.174], [2.61, 3.842, 14.016]]}, "run_times": ["melt and quench of 2 cells with the learned potential PET-MAD, 64 runs (168 atoms): 2,161 to 6,933 s each on 4 vCPUs (AMD EPYC, Intel Xeon).", "r²SCAN relaxation, 127 runs (168 atoms): 713 to 6,654 s each on 16 vCPUs (AMD EPYC, Intel Xeon).", "HSE06 single point, 4 runs (168 atoms): 959 to 1,657 s each on 16 vCPUs (AMD EPYC, Intel Xeon).", "r²SCAN relaxation, with no result as it passed its time limit: 21,604 s on 16 vCPUs (Intel Xeon)."]}